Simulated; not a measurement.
{"formula": "CdIn4P4Se", "space_group": "R3m", "property": "point defect", "of": {"defect": "Sn on In's site", "site": ["In", "3a", 0, 0, 0.7967]}, "method": {"name": "r²SCAN+rVV10 supercell at one k-point, searched from several starting structures in PBEsol, corrected for its size, and set against HSE06's band edges", "program": "VASP 6.6.1, with our DFT code for the band edges and the permittivity, and pydefect 0.10.1 for the correction"}, "notes": ["Charges from +1 to −1 were calculated, in a supercell of 70 atoms whose images lie 11.1 Å apart. There, at one mean-value k-point, away from Γ, VASP relaxed twelve defect structures with PBEsol, and then, with r²SCAN+rVV10, the best at each charge that the defect held. A relaxation stops, often at its first step in the second functional, once it is predicted to gain under 4 meV more in the first or 8 meV in the second, and that gain is counted. One that runs out of steps may have up to 50 meV left. The size correction (after Kumagai and Oba) uses a static permittivity of 12.1 to 12.2 by axis. Of three sites it is on the one that is lowest at a charge of +1, by 0.17 and 0.39 eV in PBEsol. Its other charges were started only there, and on another site its levels may differ. Of the four sites that In has, only three were calculated.", "Only the nearest neighbours are listed, so longer bonds may be left out."], "caution": "Some of these results are doubtful; see the notes after them.", "values": {"host_band_gap_eV": 1.25, "stable_charges": [1, 0], "transition_levels": [{"charges": "+1/0", "above_valence_band_eV": 1.24, "below_conduction_band_eV": 0.01, "kind": "shallow donor"}], "formation_energy_with_fermi_level_at_valence_band_top_eV": {"+1": -0.79, "0": 0.45}, "formation_energy_with_fermi_level_in_mid_gap_eV": -0.16, "growth_for_these_energies": {"favours_the_defect": "most", "chemical_potentials_from_elements_at_0_K_eV": {"Sn": 0.0, "In": -0.58}, "in_equilibrium_with": ["the phases into which the crystal would decompose, in its place", "solid InP from the Materials Project", "solid SnP from our own calculations"]}}, "structure": {"cell": {"a": 4.178, "c": 51.618}, "sites": [["Cd", "3a", 0, 0, 0], ["In", "3a", 0, 0, 0.1957], ["In", "3a", 0, 0, 0.3977], ["In", "3a", 0, 0, 0.5945], ["In", "3a", 0, 0, 0.7967], ["P", "3a", 0, 0, 0.0484], ["P", "3a", 0, 0, 0.2455], ["P", "3a", 0, 0, 0.4475], ["P", "3a", 0, 0, 0.8464], ["Se", "3a", 0, 0, 0.645]], "relaxed_in": "r²SCAN+rVV10", "starting_structure": "a calculated one, made by putting other elements into a structure from the Materials Project or the Crystallography Open Database and relaxing it with the learned potential PET-OMat"}, "ground_state": {"method": "r²SCAN+rVV10", "program": "our DFT code", "energy_above_hull_meV_per_atom": 11, "magnetic_order": "none"}, "notes_on_the_results": {"notes": ["Aligned by the mean electrostatic potential, HSE06's valence-band top lies 0.22 eV below r²SCAN+rVV10's, and its conduction-band bottom 0.13 eV above r²SCAN+rVV10's, whose gap is 0.89 eV with the supercell's settings. Unless it is said below, a deep level stays put while those edges move, so its depth changes by that edge's shift.", "The level (+1/0) is shallow: no deeper state of its electron was found by a search that began in PBEsol, and a hydrogen-like model with a calculated band mass of 0.098 free-electron masses binds it by under 0.01 eV.", "At a charge of +1, it has 4 P at 2.53 Å, where In had 4 P at 2.55 Å.", "These energies put the crystal 11 meV per atom above its competing phases of other formulas, which is within the functional's error, so it is taken as level with them, which narrows the chemical potentials' range or fixes them.", "With the Fermi level at the valence-band top, the formation energy is 3.19 eV at a charge of −1. By these runs that charge is never stable, and in a larger cell the defect may not keep it.", "With the Fermi level less than 0.79 eV above the valence-band top its energy is below zero, so it would form until it had pushed the Fermi level back.", "The remaining notes are on the crystal's structure and ground state.", "At its size, the gap in r²SCAN+rVV10 is typically 20 to 40% too narrow, by our tests, and can be under half the real one."], "on_the_method": {"known_error": "Twenty donors' levels were 0.15 eV from measured ones on average, but the seven deeper than 0.1 eV were 0.4 off and the worst 1.4; formation energies were 0.5 eV off for Schottky and Frenkel pairs, nearly all in halides, and a like calculation of neutral oxygen vacancies was 0.8 eV off."}}, "run_times": {"this_property": ["Our DFT code, r²SCAN single point, 2 runs (10 atoms): 10 s (49 k-points) and 15 s (196 k-points) on 4 vCPUs.", "Our DFT code, r²SCAN single point with band energies, 2 runs (10 atoms, 121 k-points): 14 s (bands at 3 k-points) and 24 s (bands at 72 k-points) on 4 vCPUs (AMD EPYC).", "Our DFT code, HSE06 single point with band energies (10 atoms, 100 k-points, bands at 1 k-point): 2.1 min on 16 vCPUs (AMD EPYC).", "Our DFT code, r²SCAN single point with band energies (10 atoms, 100 k-points, bands at 4 k-points): 13 s on 4 vCPUs (AMD EPYC).", "Our DFT code, r²SCAN DFPT Γ-point phonons, permittivity and Born charges with their ground state (10 atoms, 121 k-points, 484-point k-mesh for the density and further k-points of its own for the field's response): 2.1 min on 16 vCPUs (AMD EPYC).", "pydefect, finite-size charge corrections, 15 runs: 2 to 4 s each on 4 vCPUs (AMD EPYC), summing to 46 s.", "Its runs, timed or not, include those on the perfect crystal, and any on an element, but not those behind its hull of competing phases."]}}